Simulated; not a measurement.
{"formula": "Mg3Ga2Al2", "space_group": "Immm", "property": "plasma frequency and Fermi velocity", "method": {"name": "r²SCAN", "program": "The DFT code and BoltzTraP2 26.3.1", "known_error": "In our tests on 28 metals, its plasma frequencies missed the measured ones by 13% in the median and were mostly too high, most of all in the magnets Fe and FeSn, at 1.7 and 2.6 times the measured."}, "notes": ["BoltzTraP2 interpolated the bands from 1728 irreducible k-points. The sums over the Fermi surface are at 300 K, without spin–orbit coupling. The plasma frequency is Drude's, unscreened. All electrons are taken to have one mean free path λ, which isn't calculated. Correlations that make electrons heavier are left out."], "structure": {"cell": {"a": 3.095, "b": 4.479, "c": 18.791}, "sites": [["Mg", "2a", 0, 0, 0], ["Mg", "4j", 0.5, 0, 0.2964], ["Ga", "4j", 0.5, 0, 0.1451], ["Al", "4i", 0, 0, 0.4299]], "relaxed_in": "r²SCAN", "starting_structure": "a calculated one from the Alexandria database"}, "values": {"plasma_frequency_eV": 7.87, "rms_fermi_velocity_1e5_m_per_s": 11.9, "resistivity_times_mean_free_path_1e-16_ohm_m2": 10.0, "lowest_plasma_frequency_eV": 7.75, "highest_plasma_frequency_eV": 8.02, "resistivity_times_mean_free_path_along_best_axis_1e-16_ohm_m2": 9.73, "resistivity_times_mean_free_path_along_worst_axis_1e-16_ohm_m2": 10.4}, "ground_state": {"method": "r²SCAN", "program": "dft", "energy_above_hull_meV_per_atom": 59, "magnetic_order": "none"}, "notes_on_the_results": {"notes": ["The plasma frequency is 8.02 eV along c, 7.85 along a and 7.75 along b, with a root mean square of 7.87. On their own k-mesh, these sums have 0.31 states per eV and atom at the Fermi level.", "The resistivity times λ is 9.73 × 10⁻¹⁶ Ω m² along a, 9.91 along b and 10.4 along c, with a harmonic mean of 10.0."]}, "run_times": {"this_property": ["r²SCAN single point with band energies (7 atoms, 400 k-points, bands at 120 k-points): 14 s on 4 vCPUs (AMD EPYC).", "r²SCAN single point with band energies, 6 runs (7 atoms, 400 k-points): from 6 s (bands at 278 k-points) to 15 s (bands at 1,728 k-points) on 16 vCPUs (AMD EPYC), summing to 59 s.", "BoltzTraP2, band interpolation and Boltzmann transport, 4 runs (7 atoms, 5 bands): from 13 s (120 irreducible k-points) to 30 s (1,728 irreducible k-points) on 4 vCPUs (AMD EPYC), summing to 73 s.", "Together these used 22 vCPU-minutes."]}}